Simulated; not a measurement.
{"formula": "Rb4IrO4", "space_group": "I4/m", "property": "magnetic ground state among collinear orders", "method": {"name": "r²SCAN", "program": "dft", "known_error": "On insulators without a U in our tests, it told rightly whether a magnet has a net moment or is an antiferromagnet in 124 of 135, missed measured ordered moments by 0.4 μB on average, and gave an order to 9 of 22 that really have none. Its competing phases and elements may have used any of our builds. Put on one zero, their energies agreed within 0.13 meV per atom in nine of ten, but about one magnetic run in fifty ended in another state."}, "notes": ["The moments are spins alone, and a site's is that within a sphere whose radius is about 0.4 of its atom's shortest bond. That holds only a third to three quarters of a 4d or 5d ion's spin.", "The values with spin–orbit coupling rest on a further run, with no atom moved and the spins started along c. All the others leave it out.", "With spin–orbit coupling a gap in r²SCAN is usually too narrow, so it needn't be nearer the real one than the gap without.", "The magnetic orders were compared without spin–orbit coupling, which is strong on Ir, and can change which is lowest."], "caution": "Some of these results are doubtful; see the notes after them.", "structure": {"cell": {"a": 8.177, "c": 5.628}, "sites": [["Rb", "8h", 0.2064, 0.4075, 0], ["Ir", "2a", 0, 0, 0], ["O", "8h", 0.0715, 0.7762, 0]], "relaxed_in": "r²SCAN", "starting_structure": "a calculated one from the Alexandria database"}, "values": {"magnetic_order": "antiferromagnetic", "kind_of_order_is_decided_in_this_method": true, "net_moment_μB_per_formula_unit": 0.0, "site_moments_μB": {"Ir": [1.18, -1.18], "O": [0.28, -0.28]}, "with_spin_orbit": {"sizes_of_spin_moments_μB": {"Ir": 1.12, "O": 0.27}}, "without_it_on_the_same_k_points": {"sizes_of_spin_moments_μB": {"Ir": 1.18, "O": 0.28}}, "list_of_orders": [{"order": "the ground state's order (spins opposed in all of the Ir–Ir pairs at 5.63 Å and half at 6.43 Å)", "energy_meV_per_magnetic_atom": -7.1}, {"order": "parallel spins", "energy_meV_per_magnetic_atom": 0}, {"order": "spins opposed in none of the Ir–Ir pairs at 5.63 Å and half at 6.43 Å", "energy_meV_per_magnetic_atom": 0.6}, {"order": "spins opposed in none of the Ir–Ir pairs at 5.63 Å and all at 6.43 Å", "energy_meV_per_magnetic_atom": 1.1}]}, "ground_state": {"method": "r²SCAN", "program": "dft", "energy_above_hull_meV_per_atom": 7}, "notes_on_the_results": {"notes": ["By their coarse meshes of k-points, the list's energies can be several meV off.", "The crystal lies 7 meV per atom above another structure of this formula, one built by analogy with a form of Cs₄IrO₄, in space group C2/m.", "Spins are opposed in all of the Ir–Ir pairs at 5.63 Å and in half at 6.43 Å. The spins form alternating (101) layers, 4.6 Å apart.", "This is the lowest state found from five collinear starts. The list's distances and energies, per Ir, are from rougher runs with fewer k-points, on the structure relaxed from parallel spins. With the full k-points, and relaxed only where that promised a gain, this state lies 7.1 meV per Ir below parallel spins. Relaxing this order promised next to no gain, so its structure is the one to which the parallel start relaxed. The list leaves out the state without moments, which lies at +755.", "Without a U, the gap in r²SCAN of a compound with moments on an open d shell can be several times too narrow."]}}